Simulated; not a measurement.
{"fragment": "Si2Cl6", "formula": "Si2Cl6", "covered_by": "F*, 21 in the cell, or 13.7 a nm²", "face": "NbSi₂(10-12)", "about": "Part of a network of reactions for the thermal atomic layer deposition of NbSi2 on itself. The slab was cut from the crystal at rev-vdW-DF2's lattice (a = 4.810, c = 6.607 Å), and is 7.6 Å thick, with its lowest 52% of atoms held and Si outermost. In rev-vdW-DF2 it had the lowest surface energy, by only 1 to 3%, of 24 endings of 6 low-index faces that aren't polar, each in its smallest cell, at chemical potentials midway between those of the film's equilibria with its two neighbouring solids. In rev-vdW-DF2's tests of this slab with Cl, CO and an adatom, a finer k-mesh than the energies' moved an energy of adsorption by up to 0.006 eV (0.5%), a wider cell (where the site was the same) by 0.01 eV (1.0%), and more held layers by 0.03 eV (2.5%), where the percentages are of those energies' mean size.", "method": "Plane-wave PAW DFT in our DFT code. rev-vdW-DF2 made the structures and vibrations, from starts that learned potentials proposed, and r²SCAN+rVV10, optB88-vdW and RPBE are single points on those structures. optB88-vdW is close kin to rev-vdW-DF2, so their agreement shows little. RPBE has no dispersion, so it binds large fragments too weakly, to the slab and to each other. A star marks what is adsorbed. Energies are electronic, with no zero-point energy unless they say so. PET-MAD ran with D3 dispersion. The slab is Nb27Si60, with its lowest 45 atoms held, in a cell of 1.53 nm² by 27.5 Å, with a dipole correction. Its k-mesh is 2×2 shifted for structures and 3×3 shifted for energies, which are extrapolated from a Gaussian smearing of 0.2 eV. Each energy had a search for lower electronic states. rev-vdW-DF2's also tested for a magnet, and the other methods have spin only where it found one. In a bond or a structure the slab's atoms are marked (s) and the layer's (l), and z is from the slab's highest atom under the layer alone. Atoms count as bonded within 1.22 times the sum of their covalent radii plus 0.1 Å, and hollows of different stacking aren't told apart. Wavenumbers are with the slab held still, so by the reduced mass the stretch of a bond to one of its atoms is too low, by up to about half where that atom is much the lighter. The layer is held still too, so the stretch of a heavy atom's bond to one of its light atoms can be several times too low. The layer's copies are spectators, and whatever the equation names is added to them. Every structure has that same count, which stay whole on the slab but are arranged anew, and its energy is taken against the layer alone, as its own search arranged it, which needn't be the lowest way. What is added can squeeze the spectators into the rest of a small cell, which can cost more than on a wide face at this coverage. Only a metal atom that is added, bare or in a complex, may bond to spectators, and not if one of its ligands is their like. Any other bond to one counts as another species, and so as another step. Whether such a layer would form, or last at a process's temperature, isn't tested here.", "the_layer_alone_in_rev-vdW-DF2": {"copies_by_their_bonds": {"F to 1 Nb and 1 Si": 10, "F to 1 Si": 10, "F to 2 Nb": 1}, "it_rebuilds_the_face": "It moves atoms of the slab by up to about 1.6 Å."}, "known_errors": ["Against 9 binding energies of H, O and small molecules on Ru, Rh and Ir, derived from measurements, the mean absolute error was 0.33 eV (29% of the mean size) in rev-vdW-DF2, 0.49 (43%) in r²SCAN+rVV10, 0.33 (29%) in optB88-vdW and 0.29 (25%) in RPBE. In rev-vdW-DF2, all of them were too strong. RPBE's error is mostly that of NH₃ and two alkanes, which it binds too weakly or not at all. In rev-vdW-DF2, 7 differences between them of over 0.2 eV (0.61 on average) were 25% off, and 100% had the right sign. So rev-vdW-DF2 missed our pass mark (0.2 eV and 25%, with differences under 50% off and 85% right in sign). Trends between faces are barely tested. No measured case had a halogen, a precursor or a large ligand, or was on Mo or a compound.", "That check is of clean faces. Among spectators only two values were checked, water's binding among O on Ru and CO's barrier to burning among O on Rh (with 0.44 of a layer, against the measured 0.5), and the mean absolute error was 0.18 eV (20% of the mean size) in rev-vdW-DF2, 0.33 (37%) in r²SCAN+rVV10, 0.18 (21%) in optB88-vdW and 0.27 (30%) in RPBE. These are too few for a pass.", "A lower arrangement may exist. A fragment that is no step's reactant has seldom had such a start.", "Of 161 random states and tops on covered faces, a search twice as long from another seed found one lower by over 0.1 eV for 29 (18%), by 1.12 eV at most, and only a higher one for 25. It found one for 1 of the 2 that had none.", "In 14 random cases with no spin in the narrower cells, VASP's r²SCAN+rVV10 gave the saddles' heights over their two ends within 0.008 eV of this program's on average (1.0% of their mean size), and 0.04 eV at worst."], "search": "The learned potential PET-MAD relaxed 112 starts, and then 64 changes to the lowest. The starts brought the free molecule down onto the layer or into a hole in it, or took its poses from the clean face, so a lower form may lie behind a barrier. Some were set aside, as one of the slab's atoms left its site (11 starts); it broke up (4 starts). Another learned potential relaxed the lowest again. DFT relaxed 5 of the proposed structures.", "reaction": "Si2Cl6(g) → Si2Cl6*", "its_energy_eV": {"covered": {"rev-vdW-DF2": -0.53, "r²SCAN+rVV10": -0.6, "optB88-vdW": -0.77, "RPBE": 0.33, "range": "1.10 eV, 197% of their mean size (0.24 eV without RPBE)", "signs": "differ, but only by RPBE's"}, "clean": {"rev-vdW-DF2": -0.52, "r²SCAN+rVV10": -0.54, "optB88-vdW": -0.67, "RPBE": 0.43}}, "rise_from_the_clean_face_eV": {"rev-vdW-DF2": 0.0, "r²SCAN+rVV10": -0.05, "optB88-vdW": -0.1, "RPBE": -0.11, "range": "0.11 eV, of values near zero (0.10 eV without RPBE)", "signs": "too near zero to tell"}, "in_rev-vdW-DF2": {"bonded": "it lies clear of the slab", "bonded_on_the_clean_face": "no bond to the slab", "bonds_to_the_slab_Å": "none, and the nearest contact is 3.89 Å", "own_bonds_Å": {"Cl1–Si2": 2.04, "Si2–Cl3": 2.05, "Si2–Cl4": 2.04, "Si2–Si5": 2.35, "Si5–Cl6": 2.04, "Si5–Cl7": 2.05, "Si5–Cl8": 2.06}, "bader_charge_e": 0.05, "bader_charges_e": {"Cl1": -0.7, "Si2": 2.19, "Cl3": -0.7, "Cl4": -0.71, "Si5": 2.11, "Cl6": -0.71, "Cl7": -0.71, "Cl8": -0.71}, "work_function_eV": {"the_layer_alone": 6.45, "with_it": 6.24}, "wavenumbers_cm-1": "9 16 21 24 33 38 45 67 76 116 119 128 166 167 199 200 228 331 433 552 570 578 583 594", "to_the_nearest_spectators_Å": ["Cl8–F(l) 3.09", "Cl3–F(l) 3.10", "Cl8–F(l) 3.20"], "structure_Å": "Cl1 0.00 0.00 3.53; Si2 0.24 -1.96 4.05; Cl3 1.77 -2.79 2.97; Cl4 0.64 -2.12 6.04; Si5 -1.74 -3.13 3.54; Cl6 -3.09 -2.99 5.07; Cl7 -1.30 -5.10 3.17; Cl8 -2.58 -2.28 1.86; F(l) -2.19 -0.23 -0.41; F(l) 3.64 -4.15 0.90; F(l) -2.41 -4.91 0.05"}, "notes_on_the_results": {"doubts": ["Si2Cl6*, with the layer, moves an atom of the slab by about 1.58 Å, so it doesn't simply lie on the face as that was cut."]}, "run_times": ["a search for a fragment's layers with the learned potential PET-MAD (123 atoms): 4,929 s on 16 vCPUs (AMD EPYC).", "anneals by molecular dynamics, and relaxations with a learned potential, and not DFT (108 atoms): 101 s on one shared H100.", "relaxations with a learned potential, and not DFT, 2 runs (108 to 116 atoms): 1 to 3 s each on one shared H100.", "rev-vdW-DF2 relaxation of a slab in our DFT code, 9 runs (108 to 116 atoms): 98 to 459 s each on 16 vCPUs (AMD EPYC, Intel Xeon).", "rev-vdW-DF2 single point on a slab in our DFT code, with a search for lower electronic states, 4 runs (108 to 116 atoms): 28 to 285 s each on 16 vCPUs (AMD EPYC).", "a search for a fragment's poses with the learned potential PET-MAD (95 atoms): 624 s on 16 vCPUs (AMD EPYC).", "a search for a fragment's poses among spectators with the learned potential PET-MAD (116 atoms): 949 s on 16 vCPUs (AMD EPYC).", "r²SCAN+rVV10 single point on a slab in our DFT code, with a search for lower electronic states, 2 runs (108 to 116 atoms): 162 to 440 s each on 16 vCPUs (AMD EPYC, Intel Xeon).", "optB88-vdW single point on a slab in our DFT code, with a search for lower electronic states, 2 runs (108 to 116 atoms): 56 to 57 s each on 16 vCPUs (AMD EPYC).", "RPBE single point on a slab in our DFT code, with a search for lower electronic states, 2 runs (108 to 116 atoms): 37 to 43 s each on 16 vCPUs (AMD EPYC).", "rev-vdW-DF2 force constants of an adsorbate by finite differences in our DFT code, 2 runs (116 atoms): 391 to 582 s each on 16 vCPUs (AMD EPYC, Intel Xeon)."]}